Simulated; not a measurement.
{"material": "amorphous Si₉₀N₁₀ at 2.432 g/cm³", "family": "covalent amorphous films", "design": {"base": "Si", "second": "N", "second_percent": 10, "third": null, "third_percent": 0, "fourth": null, "fourth_percent": 0, "packing": 101}, "nominal_atomic_percent": {"N": 10.0, "Si": 90.0}, "method": "One cell of this glass, which learned potentials quenched from the melt and DFT then relaxed. One cell's values scatter about the glass's. Springs hindered gas molecules from forming while it was hot, and where there is Si they also hinder any O from bonding to C or H. The density is an input. So fast a quench leaves far more dangling bonds than a real film has, and the composition may really crystallise or unmix. VASP then calculated the cells in r²SCAN+rVV10 at one k-point, without spin. A learned potential proposes how the ions follow a strain or a field, and directions in which it slides are pinned. That can leave one cell's modulus a fifth too high. The moduli are Voigt's averages, an upper bound. Neighbours are counted within 0.4 Å of the sum of their covalent radii but not across four-membered rings, and their means are over the atoms other than hydrogen. The mean bond length averages each kind of bond's median, and leaves out bonds to hydrogen. The formation energy is from the elements' crystals and molecules, with no correction. The electrons' responses are plain r²SCAN's. The spectrum is of independent electrons on a finer mesh, with the empty bands raised by HSE06's shift. The index is at 633 nm, from ε∞ in a finite field, with that spectrum's dispersion.", "check_against_measurements": {"summary": "Against measurements on deposited films, at their measured densities, this method's mean error, and its root-mean-square error in a change, were: Young's modulus 15% high and 31% (9 cases, and 4 with no value); index 31% high and 76% (10 cases, and 7 with no value); dielectric constant κ 4% low and 23% (13 cases, and 1 with no value). Over amorphous materials of all sorts, they were 1% high and 2% for 50 bond lengths, and 1% high and 13% for 53 coordination numbers. The index did no better than predicting no change. No formation energy or thermal conductivity was compared.", "properties": {"Young's modulus": {"bar": "missed, with an error in a change of 31%, against a bar of 22% and 143% for predicting no change", "least_change_taken_as_resolved": "37%"}, "dielectric constant κ": {"bar": "missed, with an error in a change of 23%, against a bar of 15% and 40% for predicting no change", "least_change_taken_as_resolved": "27%"}, "mean bond length": {"bar": "missed, with an error in a change of 2.7% among films, against a bar of 2% and 22% for predicting no change", "least_change_taken_as_resolved": "4%"}, "mean coordination number": {"bar": "missed, with an error in a change of 13% (15% among films), against a bar of 10% and 69% for predicting no change", "least_change_taken_as_resolved": "17%"}}, "failed": {"refractive index": "an error in a change of 76%, against a bar of 3.5% and 18% for predicting no change"}}, "atoms_in_the_cell": {"N": 10, "Si": 90}, "density_g_per_cm3": 2.432, "youngs_modulus_gpa": 126.672, "mean_coordination": 3.92, "mean_bond_length_angstrom": 2.272, "formation_energy_ev_per_atom": 0.087, "pressure_gpa": 0.27, "bulk_modulus_gpa": 89.836, "shear_modulus_gpa": 50.068, "hse06_gap_between_levels_at_gamma_ev": 0.462, "failures": ["It gave no response to a field. Its ε∞ was very uneven or far too large, as a level in the gap can make it, and is left out."], "structure_from_the_learned_potential": {"cubic_cell_side_angstrom": 12.213, "positions_angstrom": {"N": [[11.935, 10.238, 1.179], [7.199, 6.038, 7.272], [11.973, 0.231, 3.141], [4.508, 3.423, 11.484], [1.448, 2.725, 6.134], [4.179, 6.099, 10.49], [6.422, 4.599, 9.73], [1.882, 0.202, 5.252], [3.515, 1.366, 7.303], [6.298, 5.583, 0.15]], "Si": [[5.296, 10.556, 11.363], [8.562, 1.009, 2.903], [2.789, 11.781, 2.053], [10.813, 1.483, 3.576], [6.805, 7.611, 6.573], [10.414, 6.534, 1.852], [1.978, 10.081, 3.39], [0.983, 12.102, 8.508], [3.598, 9.533, 4.902], [6.538, 0.164, 8.258], [11.828, 3.644, 9.187], [6.614, 8.677, 10.721], [2.692, 5.494, 1.631], [4.818, 8.484, 7.648], [8.851, 3.404, 5.55], [8.742, 5.302, 6.918], [5.119, 7.343, 9.589], [8.815, 8.129, 1.354], [10.107, 12.145, 6.946], [10.831, 3.584, 2.421], [6.794, 7.438, 4.252], [10.298, 10.015, 0.512], [9.83, 4.912, 8.894], [8.705, 8.779, 9.541], [7.961, 11.291, 6.756], [11.063, 5.913, 11.877], [10.608, 1.991, 5.913], [2.073, 6.325, 7.703], [3.602, 10.304, 8.267], [7.4, 4.63, 1.153], [11.632, 7.728, 3.393], [7.85, 3.635, 9.415], [0.931, 6.151, 4.158], [4.658, 7.958, 3.652], [3.915, 4.868, 7.356], [5.757, 3.714, 4.048], [4.786, 2.276, 2.493], [4.948, 10.741, 1.441], [1.371, 3.124, 0.49], [5.957, 5.614, 8.381], [3.218, 6.22, 3.772], [0.366, 11.848, 1.566], [7.106, 10.934, 2.633], [4.271, 2.686, 8.147], [3.912, 4.513, 5.089], [7.331, 5.336, 3.366], [9.626, 4.189, 0.424], [10.264, 6.482, 5.621], [0.62, 11.562, 4.447], [10.242, 6.984, 9.919], [7.597, 0.932, 11.998], [10.927, 12.108, 9.11], [9.602, 4.972, 3.866], [4.712, 11.654, 4.984], [0.749, 9.801, 7.722], [8.759, 11.687, 1.135], [1.899, 1.148, 6.689], [10.056, 8.779, 5.118], [11.459, 10.475, 5.984], [2.201, 0.411, 10.537], [2.209, 3.026, 4.567], [12.037, 8.619, 9.62], [0.033, 3.411, 6.83], [6.897, 2.234, 5.394], [8.968, 2.516, 11.129], [0.794, 4.771, 11.015], [4.478, 12.141, 7.214], [3.65, 3.47, 0.803], [3.119, 10.391, 10.539], [8.289, 9.028, 3.453], [0.938, 4.116, 2.707], [1.837, 8.403, 10.848], [4.191, 2.012, 10.416], [11.002, 1.791, 10.362], [5.954, 0.361, 10.493], [8.513, 9.06, 7.151], [0.177, 5.69, 6.323], [0.67, 8.945, 1.94], [6.916, 2.273, 1.565], [7.016, 12.142, 4.734], [0.406, 1.124, 11.952], [5.338, 4.891, 11.057], [6.621, 2.397, 7.713], [2.349, 7.714, 0.811], [4.604, 8.414, 1.407], [6.582, 7.348, 0.422], [3.125, 0.886, 3.983], [2.568, 8.522, 6.805], [2.469, 6.298, 10.09], [10.419, 10.166, 10.367]]}}, "structure_relaxed_by_dft": {"cubic_cell_side_angstrom": 12.213, "positions_angstrom": {"N": [[11.967, 10.257, 1.151], [7.19, 6.023, 7.266], [11.966, 0.198, 3.15], [4.528, 3.42, 11.485], [1.455, 2.722, 6.137], [4.179, 6.1, 10.482], [6.415, 4.597, 9.731], [1.888, 0.201, 5.253], [3.525, 1.375, 7.287], [6.323, 5.584, 0.162]], "Si": [[5.301, 10.57, 11.4], [8.537, 1.018, 2.936], [2.783, 11.807, 2.06], [10.788, 1.426, 3.576], [6.837, 7.616, 6.568], [10.393, 6.546, 1.883], [1.965, 10.083, 3.388], [0.961, 12.123, 8.519], [3.572, 9.535, 4.909], [6.556, 0.192, 8.262], [11.818, 3.646, 9.16], [6.595, 8.678, 10.78], [2.728, 5.484, 1.64], [4.835, 8.463, 7.653], [8.86, 3.416, 5.493], [8.736, 5.312, 6.888], [5.132, 7.357, 9.611], [8.819, 8.154, 1.353], [10.085, 12.163, 6.954], [10.823, 3.474, 2.429], [6.782, 7.429, 4.247], [10.302, 10.045, 0.513], [9.82, 4.919, 8.881], [8.646, 8.782, 9.564], [7.952, 11.257, 6.797], [11.025, 5.876, 11.913], [10.601, 1.994, 5.903], [2.061, 6.347, 7.647], [3.703, 10.305, 8.317], [7.411, 4.616, 1.188], [11.705, 7.776, 3.304], [7.844, 3.633, 9.415], [0.914, 6.126, 4.105], [4.641, 7.95, 3.68], [3.92, 4.884, 7.339], [5.748, 3.678, 4.022], [4.782, 2.203, 2.484], [4.905, 10.72, 1.472], [1.368, 3.186, 0.471], [5.951, 5.629, 8.389], [3.217, 6.207, 3.792], [0.376, 11.875, 1.567], [7.072, 10.939, 2.648], [4.276, 2.703, 8.134], [3.92, 4.483, 5.082], [7.329, 5.322, 3.401], [9.617, 4.139, 0.435], [10.223, 6.508, 5.61], [0.61, 11.544, 4.478], [10.214, 6.99, 9.951], [7.61, 0.913, 12.011], [10.898, 12.123, 9.114], [9.649, 5.04, 3.769], [4.703, 11.62, 4.992], [0.713, 9.833, 7.749], [8.755, 11.685, 1.177], [1.903, 1.143, 6.69], [10.205, 8.761, 4.94], [11.422, 10.484, 6.001], [2.198, 0.431, 10.542], [2.209, 3.006, 4.546], [11.999, 8.626, 9.646], [0.028, 3.418, 6.809], [6.908, 2.207, 5.361], [8.962, 2.501, 11.125], [0.774, 4.797, 10.964], [4.497, 12.14, 7.213], [3.665, 3.46, 0.811], [3.125, 10.4, 10.56], [8.282, 9.021, 3.453], [0.914, 4.114, 2.743], [1.841, 8.41, 10.837], [4.223, 2.024, 10.403], [10.997, 1.801, 10.359], [5.974, 0.355, 10.494], [8.534, 9.041, 7.208], [0.138, 5.696, 6.282], [0.745, 8.962, 1.87], [6.91, 2.267, 1.565], [7.015, 12.097, 4.771], [0.395, 1.167, 11.968], [5.345, 4.897, 11.066], [6.647, 2.423, 7.691], [2.387, 7.688, 0.791], [4.598, 8.387, 1.442], [6.577, 7.351, 0.479], [3.141, 0.879, 3.991], [2.565, 8.582, 6.851], [2.468, 6.318, 10.047], [10.372, 10.186, 10.364]]}}, "run_times": ["melt and quenches on learned NEPs in LAMMPS, and an anneal on PET-MAD-S 1.6, 6 runs (100 atoms): 3,062 to 4,344 s each on 4 vCPUs (AMD EPYC, Intel Xeon).", "r²SCAN+rVV10 relaxation in VASP, 6 runs (100 atoms): 310 to 674 s each on 16 vCPUs (AMD EPYC, Intel Xeon).", "r²SCAN response to a field in VASP, 3 runs (100 atoms): 1,344 to 2,925 s each on 16 vCPUs (AMD EPYC, Intel Xeon).", "r²SCAN+rVV10 force constants in VASP, 3 runs (100 atoms): 483 to 882 s each on 16 vCPUs (AMD EPYC, Intel Xeon).", "r²SCAN+rVV10 elastic constants in VASP, 6 runs (100 atoms): 831 to 1,602 s each on 16 vCPUs (AMD EPYC).", "HSE06 levels in VASP, 4 runs (100 atoms): 83 to 125 s each on 16 vCPUs (AMD EPYC, Intel Xeon).", "r²SCAN optical spectrum in VASP, 4 runs (100 atoms): 365 to 845 s each on 16 vCPUs (AMD EPYC, Intel Xeon).", "r²SCAN response to a field in VASP, with no result: 114 s on 16 vCPUs (AMD EPYC)."]}